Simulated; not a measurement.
{"formula": "ZrNiZn", "space_group": "P-62m", "property": "orbital make-up of the electronic states", "method": {"name": "r²SCAN, with Löwdin's projections of the states", "program": "our DFT code", "known_error": "In our tests on 61 crystals, our DFT code and VASP agreed within 0.05 eV on a centre and 1 point on a share nine times in ten, but another choice of orbitals often changes a share by 10 to 60% of itself, and typically moves a centre by 0.1 eV, or by 0.3 for an early metal's d and 0.7 for a metal's p."}, "notes": ["Our DFT code projects the states on free atoms' orbitals, made orthogonal by Löwdin's method, and our own script averages over energy, so counts and shares are approximate.", "A shell's centre is the mean energy of the middle 80% of its filled states, over all its element's atoms, and its marks are the means around their 10% and 90% points. Its count includes its share of the bonds, so a formally empty shell has one too.", "In our tests against measurement (in arXiv:1505.05245 and arXiv:2007.11150), r²SCAN put the d states of Zn and Cd 1.6 to 3.2 eV too high.", "Energies are from the Fermi level, and states are counted down to −12 eV, or −17 for Zr 4d and Zn 3d. A shell may have gaps between its marks, so its centre is a mean and needn't be a level. Weight in a distant band can pull a mark far out, and the centre too.", "Densities of states are of both spins, and are converged to about 5%, except beside narrow peaks and in dips. Those at the Fermi level are averaged over about 0.1 eV, so beside a steep edge they take in its tail.", "The rest of the states lies in shells that aren't named, such as most elements' outer s, or in no orbital, as between the atoms. Most metals' empty p shells aren't projected on, so their neighbours' counts and shares take in part of that weight."], "structure": {"cell": {"a": 6.837, "c": 3.423}, "sites": [["Zr", "3f", 0.4064, 0, 0], ["Ni", "1a", 0, 0, 0], ["Ni", "2d", "1/3", "2/3", 0.5], ["Zn", "3g", 0.7439, 0, 0.5]], "relaxed_in": "r²SCAN", "starting_structure": "a calculated one from the Open Quantum Materials Database"}, "values": {"filled_shells": {"Zr 4d": {"electrons_per_atom": 3.4, "centre_eV": -2.22, "lower_mark_eV": -5.1, "upper_mark_eV": -0.3}, "Ni 3d": {"electrons_per_atom": 8.9, "centre_eV": -2.2, "lower_mark_eV": -3.2, "upper_mark_eV": -1.2}, "Zn 3d": {"electrons_per_atom": 9.9, "centre_eV": -7.22, "lower_mark_eV": -7.4, "upper_mark_eV": -7.0}}, "states_at_the_fermi_level_per_eV_per_atom": 0.65, "mean_states_per_eV_per_atom_in_ranges_from_the_fermi_level": {"−1.5 to 0 eV": 0.67, "−0.3 to 0 eV": 0.71, "0 to 0.3 eV": 0.67, "0 to 1.5 eV": 0.54}, "shares_at_the_fermi_level_percent": {"Zr 4d": 49, "Ni 3d": 20, "Zn 3d": 1, "the rest": 31}, "states_at_the_fermi_level_per_eV_per_atom_of_its_element": {"Zr 4d": 0.96, "Ni 3d": 0.39, "Zn 3d": 0.014}}, "ground_state": {"method": "r²SCAN", "program": "our DFT code", "energy_above_hull_meV_per_atom": 0, "magnetic_order": "none"}, "notes_on_the_results": {"notes": ["Within 1.5 eV of the Fermi level the density of states, per eV and atom and averaged over about 0.1 eV, is highest (1.46) at the lower end of that range. Within 1.5 eV of the Fermi level it is lowest (0.30) at +1.10 eV."]}, "run_times": {"this_property": ["Our DFT code, r²SCAN single point with density of states (9 atoms, 360 k-points, 2,299-point k-mesh for the density of states): 82 s on 4 vCPUs (AMD EPYC)."]}}